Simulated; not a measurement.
{"formula": "V2O5", "space_group": "Cmcm", "property": "Bader charges", "method": {"name": "r²SCAN+rVV10, with Bader's analysis of the density", "program": "our DFT code", "known_error": "In our tests on over 100 crystals, our DFT code's and VASP's mean charges of an element differed by 0.01 e in the median, and by about 0.3 e at most, in perchlorates, where our DFT code's match a calculation with all the electrons."}, "notes": ["Sites are numbered by element in the order of the structure's list, and are given only where an element's atoms differ by 0.05 e or more.", "A Bader charge is not an oxidation state: in a salt it's usually smaller, and in an alloy it also counts how the atoms share the space.", "Our own script averages the atoms' charges, and gives any maximum of the density on a bond between two like atoms of a non-metal or metalloid to those atoms.", "The remaining notes are on the crystal's structure and ground state.", "In our tests on thirteen oxides of pentavalent V, the gap in r²SCAN was from 13% narrower than the measured one to 30% wider, and more often wider."], "caution": "The crystal's structure or ground state is in some doubt; see the notes after the results.", "values": {"mean_charges_e": {"V": 2.29, "O": -0.92}, "charges_of_unlike_sites_e": {"O1": -0.98, "O2": -0.69, "O3": -1.11}, "mean_basin_volumes_Å3": {"V": 7.3, "O": 16.4}}, "structure": {"cell": {"a": 3.529, "b": 9.737, "c": 11.371}, "sites": [["V", "8f", 0, 0.2031, 0.1047], ["O", "4c", 0, 0.2706, 0.25], ["O", "8f", 0, 0.0433, 0.1197], ["O", "8f", 0, 0.2506, 0.5682]], "relaxed_in": "r²SCAN+rVV10", "starting_structure": "a calculated one from the Alexandria database"}, "ground_state": {"method": "r²SCAN+rVV10", "program": "our DFT code", "energy_above_hull_meV_per_atom": 58, "magnetic_order": "none"}, "notes_on_the_results": {"notes": ["The remaining notes are on the crystal's structure and ground state.", "The crystal lies 58 meV per atom above another structure of this formula, one from our own calculations in space group P4/n.", "Another structure of this formula, a measured one (COD 2020756) in space group Pmmn, lies 44 meV per atom below the crystal."]}, "run_times": {"this_property": ["Our DFT code, r²SCAN+rVV10 single point with Bader charges (14 atoms, 192 k-points): 25 s on 4 vCPUs (AMD EPYC)."]}}